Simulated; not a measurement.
{"formula": "Rb2Be2Si2O7", "space_group": "Pnn2", "property": "surface energy and band edges", "of": {"face": "(1 0 0)", "termination": "half a plane of O, with half a plane of O at 0.35 Å and O at 1.07 Å beneath it as cut"}, "method": {"name": "r²SCAN on a slab", "program": "dft"}, "notes": ["The cut isn't flat, but goes round some atoms.", "The cut breaks 16.2 Rb–O (2.90 to 3.48 Å) and 5.4 Be–O (1.53 Å) bonds per nm², besides 2.7 Rb–O (3.56 Å) contacts, for the two new faces together.", "The slab is bare and stoichiometric. A learned potential (PET-OMat) chose its cut and starting positions, from which r²SCAN relaxed it, with its middle held.", "The remaining notes are on the crystal's structure and ground state.", "The gap in r²SCAN is typically 20 to 30% too narrow, by our tests."], "caution": "Some of these results are doubtful; see the notes after them.", "structure": {"cell": {"a": 5.146, "b": 8.307, "c": 8.917}, "sites": [["Rb", "2a", 0, 0, 0], ["Rb", "2b", 0, 0.5, 0.0518], ["Be", "4c", 0.0026, 0.257, 0.6869], ["Si", "4c", 0.0022, 0.1976, 0.3561], ["O", "2a", 0, 0, 0.3665], ["O", "4c", 0.0765, 0.2634, 0.5208], ["O", "4c", 0.215, 0.2461, 0.8064], ["O", "4c", 0.2166, 0.2499, 0.2334]], "relaxed_in": "r²SCAN", "starting_structure": "a calculated one from the Materials Project", "slab": {"atoms": 104, "thickness_A": 20.6, "surface_cell": {"a": 8.31, "b": 8.92, "gamma": 90.0}}}, "values": {"surface_energy_J_per_m2": null, "ionisation_energy_eV": null, "electron_affinity_eV": null}, "ground_state": {"method": "r²SCAN", "program": "dft", "energy_above_hull_meV_per_atom": 2, "magnetic_order": "none"}, "notes_on_the_results": {"notes": ["More than 3.5 Å below the face, neighbouring atoms move 0.5 Å against each other as the slab relaxes, so it may no longer be a piece of this crystal. So its figures are unreliable, and none is given as a value."], "on_the_method": {"known_error": "None applies, since it gives no value."}}, "run_times": {"this_property": ["The learned potential PET-OMat, first guess at the structure, which DFT may not use (26 atoms): 10 s on 4 vCPUs (AMD EPYC).", "The learned potential PET-OMat, screening and relaxations of candidate slabs, 5 runs: from 3.8 min (at most 128 atoms, 1 face) to 16 min (at most 128 atoms, 13 faces) on 16 vCPUs, summing to 35 min.", "r²SCAN single point, 16 runs: from 16 s (52 atoms, 6 k-points, cell with vacuum) to 7.2 min (156 atoms, 30 k-points, cell with vacuum) on 16 vCPUs, summing to 34 min.", "r²SCAN single point, 4 runs: from 16 s (26 atoms, 36 k-points) to 33 s (52 atoms, 16 k-points) on 4 vCPUs (AMD EPYC), summing to 95 s.", "r²SCAN relaxation in a fixed cell, 5 runs (cell with vacuum): from 34 s (52 atoms, 8 k-points, 6 steps) to 1.8 min (104 atoms, 4 k-points, 13 steps) on 16 vCPUs (AMD EPYC), summing to 5.8 min.", "r²SCAN single point with band energies, 2 runs (cell with vacuum): 86 s (78 atoms, 12 k-points, bands at 29 k-points) and 1.8 min (104 atoms, 9 k-points, bands at 20 k-points) on 16 vCPUs (AMD EPYC).", "r²SCAN single point with band energies, 2 runs (26 atoms, bands at 1 k-point): 14 s (16 k-points) and 15 s (24 k-points) on 4 vCPUs (AMD EPYC).", "HSE06 single point with band energies (26 atoms, 16 k-points, bands at 1 k-point): 30 s on 16 vCPUs (AMD EPYC).", "HSE06 single point (52 atoms, 6 k-points, cell with vacuum): 63 s on 16 vCPUs (AMD EPYC).", "Together these used 21 vCPU-hours.", "These runs were for 6 cuts of its faces together."]}}